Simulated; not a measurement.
{"formula": "Zr5Ga2Bi2", "space_group": "Cmce", "property": "relaxed structure and formation energy", "method": {"name": "r²SCAN", "program": "our DFT code", "known_error": "On compounds other than oxides and halides in our tests, it missed measured formation enthalpies by 0.06 eV per atom and volumes by 1.6% on average. Its competing phases and elements may have used any of our builds. Put on one zero, their energies agreed within 0.13 meV per atom in nine of ten, but about one magnetic run in fifty ended in another state."}, "notes": ["A learned potential took the relaxation's first steps, and DFT finished it. No distortion of lower symmetry was looked for, except any that an order of spins or orbitals brings, so the crystal may be unstable against one.", "The values with spin–orbit coupling rest on a further run, with no atom moved. All the others leave it out. In our tests on six compounds, our DFT code and VASP differed by 0.01 eV per atom on average in the coupling's effect on the formation energy.", "The hull is built from a list of measured and predicted phases of these elements, in the same method. Most of those were relaxed by a learned potential and then loosely by DFT, which in a few left the potential's cell as it was.", "In our tests the cohesive energies of 22 transition metals missed by 0.4 eV per atom on average, and a compound carries its elements' errors in proportion.", "Without spin–orbit coupling, which lowers free atoms of Tl, Pb, Bi and Po, the cohesive energy is too high.", "The states at the Fermi level are averaged over about 0.1 eV.", "A label such as Zr1 counts that element's sites, in the structure's order.", "The formation energy is relative to ω-Zr (lower in r²SCAN than its usual form), α-Ga and rhombohedral Bi.", "Our list of phases has no other structure of this formula, so none was compared."], "values": {"formation_energy_eV_per_atom": -0.615, "energy_above_hull_meV_per_atom": 2, "cohesive_energy_eV_per_atom": 4.91, "band_gap_eV": 0.0, "states_at_fermi_level_per_eV_per_atom": 0.7, "unenhanced_sommerfeld_coefficient_mJ_per_K2_per_mol_of_atoms": 1.65, "density_g_per_cm3": 8.34, "volume_Å3_per_atom": 22.41, "magnetic_order": "none", "formation_energy_with_spin_orbit_eV_per_atom": -0.6, "band_gap_with_spin_orbit_eV": 0.0, "states_at_fermi_level_with_spin_orbit_per_eV_per_atom": 0.7, "dimensions_of_bonding": 3, "is_polar": false, "nearest_neighbours_Å": {"Ga–Ga": 2.68, "Zr–Ga": 2.79, "Zr–Bi": 3.02}, "neighbours": {"Zr1": "4 Ga (2 at 2.92 and 2 at 2.93 Å), 2 Bi at 3.05 Å and 8 Zr (4 at 3.27 and 4 at 3.31 Å)", "Zr2": "3 Ga (1 at 2.79 and 2 at 2.85 Å), 3 Bi (1 at 3.02, 1 at 3.03 and 1 at 3.07 Å) and 4 Zr at 3.27 to 3.57 Å", "Ga": "1 Ga at 2.68 Å and 8 Zr at 2.79 to 2.93 Å", "Bi": "7 Zr at 3.02 to 3.07 Å"}, "shortest_distances_of_other_pairs_Å": {"Bi–Bi": 3.89}, "lowest_mixture_of_other_formulas": [{"formula": "Zr5GaBi3", "space_group": "P6_3/mcm", "share_of_atoms": 0.571, "formation_energy_eV_per_atom": -0.586, "structure_is_by_analogy": true}, {"formula": "ZrGa", "space_group": "I4_1/amd", "share_of_atoms": 0.286, "formation_energy_eV_per_atom": -0.724, "structure_is_from": "the Materials Project"}, {"formula": "Zr6GaBi2", "space_group": "P-62m", "share_of_atoms": 0.143, "formation_energy_eV_per_atom": -0.53, "structure_is_from": "OQMD"}], "energy_above_that_mixture_meV_per_atom": 2}, "structure": {"cell": {"a": 14.579, "b": 7.473, "c": 7.404}, "sites": [["Zr", "4a", 0, 0, 0], ["Zr", "16g", 0.1223, 0.1666, 0.3296], ["Ga", "8f", 0, 0.128, 0.6268], ["Bi", "8d", 0.2091, 0, 0]], "relaxed_in": "r²SCAN", "before_relaxation": {"source": "a calculated one from the Alexandria database", "space_group": "Cmce", "cell": {"a": 14.649, "b": 7.497, "c": 7.429}, "sites": [["Zr", "4a", 0, 0, 0], ["Zr", "16g", 0.1223, 0.1678, 0.3284], ["Ga", "8f", 0, 0.1278, 0.6264], ["Bi", "8d", 0.2102, 0, 0]]}}, "notes_on_the_results": {"notes": ["The relaxed crystal is itself among the listed phases, one from Alexandria.", "No lower state came from starting with parallel or opposed spins."]}, "run_times": {"relaxation_and_ground_state": ["The learned potential PET-MAD, first guess at the structure, which DFT may not use (18 atoms): 13 s on 4 vCPUs (AMD EPYC).", "Our DFT code, r²SCAN single point, 2 runs (18 atoms): 20 s (90 k-points, light settings) and 37 s (3×3×3 k-mesh, spin-polarised) on 4 vCPUs (AMD EPYC).", "Our DFT code, r²SCAN single point, 10 runs (18 atoms): from 12 s to 26 s (both of those: 90 k-points, spin-polarised, light settings) on 16 vCPUs (AMD EPYC), summing to 3.1 min.", "Our DFT code, r²SCAN relaxation (18 atoms, 90 k-points, 6 steps): 17 s on 16 vCPUs (AMD EPYC).", "Our DFT code, r²SCAN single point with band energies (18 atoms, 128 k-points, bands at 127 k-points): 26 s on 16 vCPUs (AMD EPYC).", "Our DFT code, r²SCAN single point with density of states (18 atoms, 48 k-points, 384-point k-mesh for the density of states): 19 s on 16 vCPUs (AMD EPYC).", "Our DFT code, r²SCAN+SOC single point with density of states (18 atoms, 48 k-points, 384-point k-mesh for the density of states): 46 s on 16 vCPUs (AMD EPYC).", "Together these used 84 vCPU-minutes."]}}